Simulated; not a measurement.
{"formula": "ScInTe3", "space_group": "Cmc2_1", "property": "point defect", "of": {"defect": "Mg on Sc's site"}, "method": {"name": "DD-RSH-CAM supercell at one k-point, with the atoms held where r²SCAN+rVV10 left them after a search in PBEsol, and corrected for its size", "program": "VASP 6.6.1, with our DFT code for the band gap and the permittivities, and pydefect 0.10.1 for the correction", "known_error": "Four deep acceptors' levels were 0.4 to 1.2 eV deeper than measured."}, "notes": ["Charges from +1 to −1 were calculated, in a supercell of 50 atoms whose images lie 11.1 Å apart. There, at one mean-value k-point, away from Γ, VASP relaxed nine defect structures with PBEsol, and then, with r²SCAN+rVV10, the best at each charge that the defect held. A relaxation stops, often at its first step in the second functional, once it is predicted to gain under 4 meV more in the first or 8 meV in the second, and that gain is counted. One that runs out of steps may have up to 50 meV left. The size correction (after Kumagai and Oba) uses a static permittivity of 9.3 to 18.2 by axis.", "Only the nearest neighbours are listed, so longer bonds may be left out.", "A shallow level's depth isn't the hybrid's own, since the model takes its mass and permittivity from the study in r²SCAN.", "The remaining notes are on the crystal's structure and ground state.", "Without spin–orbit coupling, a narrow gap in r²SCAN+rVV10 of a compound of Sb, Te, Hg or Tl can be too wide as well as too narrow.", "With spin–orbit coupling a gap in r²SCAN+rVV10 is usually too narrow, so it needn't be nearer the real one than the gap without."], "caution": "Some of these results are doubtful; see the notes after them.", "values": {"host_band_gap_eV": 1.33, "stable_charges": [0, -1], "transition_levels": [{"charges": "0/-1", "above_valence_band_eV": 0.03, "below_conduction_band_eV": 1.3, "kind": "shallow acceptor"}]}, "structure": {"cell": {"a": 4.281, "b": 21.829, "c": 7.065}, "sites": [["Sc", "4a", 0, 0.1675, 0], ["In", "4a", 0, 0.3809, 0.0804], ["Te", "4a", 0, 0.0582, 0.7542], ["Te", "4a", 0, 0.2683, 0.2816], ["Te", "4a", 0, 0.3964, 0.695]], "relaxed_in": "r²SCAN+rVV10", "starting_structure": "a calculated one from the Alexandria database"}, "ground_state": {"method": "r²SCAN+rVV10", "program": "our DFT code", "energy_above_hull_meV_per_atom": 18, "magnetic_order": "none"}, "notes_on_the_results": {"notes": ["VASP then ran DD-RSH-CAM on two of the defect's structures and on the perfect cell, with the atoms held. Those are the states that were stable in r²SCAN or might become so, and the hybrid hasn't tested any other charge. The valence-band top is the perfect cell's highest level, moved by r²SCAN's step from its k-point to the true top, and the gap of 1.3 eV is DD-RSH-CAM's by our DFT code. These values leave out spin–orbit coupling, which narrows the ground state's gap by 0.27 eV. DD-RSH-CAM's share of exact exchange falls from 100% at short range to 10% at long range, which is the inverse of the crystal's electronic permittivity, and is half way between at 0.4 Å.", "As the Fermi level rises through the gap, the defect's charge goes from 0 to −1. (0/−1) is shallow: no deeper state of its hole was found, and a hydrogen-like model with a calculated band mass of 0.44 free-electron masses binds it by roughly 0.029 eV. No positive state was found to be stable in the gap.", "Counting from the valence-band top, the study from r²SCAN+rVV10's energies, in HSE06's gap of 1.2 eV, has (0/−1) shallow, about 0.029 eV from the valence-band top by a hydrogen-like model.", "At a charge of −1, it has 6 Te at 2.93 to 3.06 Å, where Sc had 6 Te at 2.90 to 2.99 Å.", "In DD-RSH-CAM some of the charge is in a band at a charge of 0, so that state is left out.", "These further numbers aren't settled. A state at a charge of 0 isn't counted, since some of the charge is in a band. If it is counted, then by DD-RSH-CAM's own states, at 0 and −1, (0/−1) lies 0.02 eV inside the valence band. The energy of so spread a hole depends on the cell. At its one k-point, the perfect crystal's highest filled level lies 0.35 eV below the valence-band top, and the hole gains up to 0.16 eV by exchange with itself."]}, "run_times": {"this_property": ["Our DFT code, r²SCAN DFPT permittivity and Born charges with their ground state (10 atoms, 60 k-points, 630-point k-mesh for the density and further k-points of its own for the field's response): 88 s on 16 vCPUs (AMD EPYC).", "Our DFT code, RPA@r²SCAN dielectric matrix at one q-point with its ground state (10 atoms, 4 k-points, 1,377 empty bands, 150 eV screening cutoff): 44 s on 16 vCPUs (AMD EPYC).", "Our DFT code, DD-RSH-CAM single point (10 atoms, 80 k-points): 69 s on 32 vCPUs (AMD EPYC).", "Our DFT code, r²SCAN single point, 2 runs (10 atoms): 9 s (36 k-points) and 17 s (120 k-points) on 4 vCPUs (AMD EPYC 9R45).", "Our DFT code, r²SCAN single point with band energies (10 atoms, 60 k-points, bands at 103 k-points): 14 s on 16 vCPUs (AMD EPYC).", "Our DFT code, r²SCAN single point with band energies, 2 runs (10 atoms): 17 s (60 k-points, bands at 16 k-points) and 19 s (80 k-points, bands at 4 k-points) on 4 vCPUs.", "Our DFT code, HSE06 single point (10 atoms, 80 k-points): 1.8 min on 32 vCPUs (AMD EPYC).", "Our DFT code, r²SCAN DFPT Γ-point phonons, permittivity and Born charges with their ground state (10 atoms, 60 k-points, 240-point k-mesh for the density and further k-points of its own for the field's response): 16 min on 4 vCPUs (Intel Xeon Platinum 8488C).", "pydefect, finite-size charge corrections, 9 runs: 2 s each on 4 vCPUs (AMD EPYC), summing to 18 s.", "Its runs, timed or not, include those on the perfect crystal, and the semilocal search for the defect's structures."]}}